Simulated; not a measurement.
{"formula": "La2Pd2O7", "space_group": "Fd-3m", "property": "spin–orbit splittings at the band edges", "method": {"name": "r²SCAN with spin–orbit coupling", "program": "dft", "known_error": "In our tests on 11 semiconductors with no atom heavier than tellurium, r²SCAN's split-off energies were typically 5% under the measured ones (in Carrier and Wei, arXiv:cond-mat/0403409), while its gaps are usually too narrow, and its spin splittings have had only one test against measurement (Sakano et al., arXiv:1205.3005)."}, "notes": ["The bands, and so the gap, were made self-consistent with spin–orbit coupling, with no atom moved.", "The crystal has an inversion, which with time reversal keeps every level twofold, so no band's spins are split."], "caution": "The crystal's structure or ground state is in some doubt; see the notes after the results.", "values": {"r²SCAN_gap_without_the_coupling_eV": 0.8, "r²SCAN_gap_with_the_coupling_eV": 0.79, "valence_top_at": "X", "conduction_bottom_at": "Γ", "valence_spin_splitting_meV": 0, "valence_spin_splitting_coefficient_α_eV_Å": 0, "conduction_spin_splitting_meV": 0, "conduction_spin_splitting_coefficient_α_eV_Å": 0}, "structure": {"origin_choice": 2, "cell": {"a": 10.509}, "sites": [["La", "16c", 0, 0, 0], ["Pd", "16d", 0.5, 0.5, 0.5], ["O", "8a", 0.125, 0.125, 0.125], ["O", "48f", 0.42, 0.125, 0.125]], "relaxed_in": "r²SCAN", "starting_structure": "a calculated one from the Alexandria database"}, "ground_state": {"method": "r²SCAN", "program": "dft", "energy_above_hull_meV_per_atom": 0, "magnetic_order": "none"}, "notes_on_the_results": {"notes": ["Without the coupling, neither edge is a threefold level that lies clear of the other bands, so no split-off energy is given.", "The remaining notes are on the crystal's structure and ground state.", "In our tests on compounds of Rh, Ir, Pd, Pt or Au with oxygen or a halogen, so narrow a gap in r²SCAN was typically 45 to 65% narrower than HSE06's, which may itself be too wide."]}, "run_times": {"this_property": ["r²SCAN+SOC single point with band energies (22 atoms, 4×4×4 k-mesh, with a search for the band edges over many further k-points): 20 s on 16 vCPUs (AMD EPYC)."]}}